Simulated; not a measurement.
{"formula": "NiCrSbO6", "space_group": "P4_2nm", "property": "electric field gradients and quadrupole couplings", "method": {"name": "r²SCAN+U (U = 2.4 eV on Ni and 1 eV on Cr)", "program": "our DFT code", "known_error": "In our tests on 74 crystals, none a known magnet or with a U, 83 quadrupole couplings lay typically 10% from the measured ones, but small ones can be far off, and in four salts with nearly degenerate d orbitals Fe's Mössbauer splittings were mostly 1.6 to 3 times too large."}, "notes": ["The gradients are for atoms at rest. Vzz is the tensor's principal value of largest size. A coupling is the size of eQVzz/h, for the isotope's tabulated quadrupole moment Q (Stone, IAEA, INDC(NDS)-0833, 2021). A site's number counts its element's sites in the structure's order.", "Spin–orbit coupling is left out, which can move the gradients at and beside Sb. In our tests it moved some heavy elements' by next to nothing, and Bi's in Bi₂Se₃ by over half.", "The gradient at Ni is less sure than the known error says. In our repeats of gradients over 0.3 × 10²¹ V/m² that passed our other checks, our DFT code's and VASP's sizes differed by over a quarter at 17 of 48 sites of Ni and 12 of 44 of Ir, against 4% of all others.", "The gradients are those of the magnetic state, whose order, uneven filling of the orbitals or slight distortion can give a site a gradient or an asymmetry that the structure's symmetry forbids. Where it makes a site's atoms differ, the largest is given. An NQR line leaves out the hyperfine field of that order, which would split it.", "The remaining notes are on the crystal's structure and ground state.", "In our tests on oxides, the gap in r²SCAN with a U missed measured ones by 0.5 eV on average, and was about as often too wide as too narrow.", "r²SCAN+U can choose the wrong magnetic order, or give one to a crystal that really has none."], "caution": "Some of these results are doubtful; see the notes after them.", "values": {"sites": {"Ni": {"Vzz_1e21_V_per_m2": -2.65, "asymmetry": 0.1, "isotope": "61Ni", "quadrupole_coupling_size_MHz": 10.4, "highest_NQR_line_MHz": 5.2}, "Cr": {"Vzz_1e21_V_per_m2": 5.97, "asymmetry": 0.73, "isotope": "53Cr", "quadrupole_coupling_size_MHz": 21.7, "highest_NQR_line_MHz": 11.8}, "Sb": {"Vzz_1e21_V_per_m2": -6.63, "asymmetry": 1.0, "isotope": "121Sb", "quadrupole_coupling_size_MHz": 87.0, "highest_NQR_line_MHz": 23.0}, "O1": {"Vzz_1e21_V_per_m2": -6.35, "asymmetry": 0.6, "isotope": "17O", "quadrupole_coupling_size_MHz": 3.93, "highest_NQR_line_MHz": 1.11}, "O2": {"Vzz_1e21_V_per_m2": -8.63, "asymmetry": 0.94, "isotope": "17O", "quadrupole_coupling_size_MHz": 5.34, "highest_NQR_line_MHz": 1.43}, "O3": {"Vzz_1e21_V_per_m2": -7.76, "asymmetry": 0.72, "isotope": "17O", "quadrupole_coupling_size_MHz": 4.8, "highest_NQR_line_MHz": 1.33}}}, "structure": {"cell": {"a": 4.518, "c": 9.051}, "sites": [["Ni", "2a", 0, 0, 0], ["Cr", "2a", 0, 0, 0.3359], ["Sb", "2a", 0, 0, 0.6671], ["O", "4c", 0.1902, 0.1902, 0.4921], ["O", "4c", 0.1942, 0.1942, 0.1741], ["O", "4c", 0.2109, 0.2109, 0.8299]], "relaxed_in": "r²SCAN+U (U = 2.4 eV on Ni and 1 eV on Cr)", "starting_structure": "a calculated one from the Alexandria database"}, "ground_state": {"method": "r²SCAN+U", "program": "our DFT code", "energy_above_hull_meV_per_atom": 122, "magnetic_order": "antiferromagnetic"}, "notes_on_the_results": {"notes": ["By Löwdin's projections, Sb's p orbital along the axis of Vzz holds 0.58 electrons, and the two across it 0.58 each on average. These counts move charge from anions to cations, so they compare only between sites with like neighbours, and to about 0.03 electron. In our tests an imbalance of under 0.2 electron followed the gradient poorly.", "Where the asymmetry is near 1, Vzz's sign and axis say little.", "The remaining notes are on the crystal's structure and ground state.", "The electrons with a U may settle in several states, and this is the lowest that a search found in this cell.", "The ground state's band edges weren't searched for again with spin–orbit coupling, so its gap with that may be too wide."]}, "run_times": {"this_property": ["Our DFT code, r²SCAN+U single point with electric field gradients (36 atoms, 100 k-points, spin-polarised): 50 s on 16 vCPUs (Intel Xeon).", "Our DFT code, r²SCAN+U single point (36 atoms, 100 k-points, spin-polarised): 70 s on 16 vCPUs (Intel Xeon).", "Together these used 32 vCPU-minutes."]}}